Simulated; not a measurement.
{"formula": "Nb4Mn2In5", "space_group": "P2/m", "property": "altermagnetism and spin splitting", "method": {"name": "r²SCAN", "program": "dft", "known_error": "Its classing of a given order agreed with a second analysis for all 137 antiferromagnets in our tests, so it is as sure as the calculated order and structure."}, "notes": ["The remaining notes are on the crystal's structure and ground state.", "r²SCAN can give a metal moments that are too large, or that the real one lacks, and can choose the wrong order."], "structure": {"cell": {"a": 7.356, "b": 3.164, "c": 8.952, "beta": 95.56}, "sites": [["Nb", "2m", 0.2967, 0, 0.5633], ["Nb", "2m", 0.3123, 0, 0.1615], ["Mn", "2n", 0.4247, 0.5, 0.3657], ["In", "1b", 0, 0.5, 0], ["In", "2n", 0.0388, 0.5, 0.3347], ["In", "2n", 0.3454, 0.5, 0.8614]], "relaxed_in": "r²SCAN", "starting_structure": "a calculated one from the Alexandria database"}, "values": {"is_altermagnet": false, "largest_spin_moment_within_a_sphere_μB": 1.83}, "ground_state": {"method": "r²SCAN", "program": "dft", "energy_above_hull_meV_per_atom": 107, "magnetic_order": "antiferromagnetic"}, "notes_on_the_results": {"notes": ["In the calculated order, spins are parallel out to 6.82 Å, and opposed in all of the Mn–Mn pairs at 6.91 Å and in all at 7.36 Å. The real crystal's pattern can be another.", "It isn't an altermagnet, since a translation takes one spin's atoms to the other's, which makes the two spins' bands the same at every k-point. None of the orders that were searched is one."]}}